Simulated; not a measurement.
{"formula": "Y2ScCu2", "space_group": "P4/mbm", "property": "optical response and colour of a metal", "method": {"name": "r²SCAN", "program": "dft", "known_error": "In our tests on 21 metals, its reflectance near 633 nm missed the measured one by 4 percentage points in the median, but by 19 to 28 in copper, TiN and AuAl₂, and in an earlier test by 38 in VN."}, "notes": ["The spectrum is that of independent particles, without local fields or spin–orbit coupling. The free electrons' damping isn't calculated, but taken as 0.1 eV. The transitions between bands are smeared by 0.1 eV, and their lifetimes, which would smooth peaks and dips, are left out.", "A reflectance is a flat surface's at normal incidence, and the colour is that of its mirror reflection in daylight. They and ε are means over polarisations. The film is free-standing and has that mean ε, and the sunlight is AM1.5G. The sphere is far smaller than the wavelength, and a value for a range is a mean over photon energy. The dip is the lowest clear local minimum from 390 to 750 nm, and its place is only rough.", "r²SCAN puts the filled d bands of Cu too high, so any transitions from them begin too low, in a true metal by some tenths of an eV. These are the figures of the magnetic order that is given, and can change much with that order. The plasma energy and colour can be far off if the moments are false.", "The lowest plasmon is taken as the first energy at which ε₁ rises through zero with an ε₂ under 2, or under 5 if that zero is sharp. The strongest peak of energy loss can lie far higher.", "The remaining notes are on the crystal's structure and ground state.", "r²SCAN can give a metal moments that are too large, or that the real one lacks, and can choose the wrong order."], "caution": "The crystal's structure or ground state is in some doubt; see the notes after the results.", "structure": {"cell": {"a": 7.707, "c": 3.74}, "sites": [["Y", "4g", 0.1672, 0.6672, 0], ["Sc", "2b", 0, 0, 0.5], ["Cu", "4h", 0.3752, 0.8752, 0.5]], "relaxed_in": "r²SCAN", "starting_structure": "a calculated one from the Alexandria database"}, "values": {"unscreened_plasma_energy_of_free_electrons_eV": 2.5, "least_unscreened_plasma_energy_over_polarisations_eV": 2.24, "polarisation_of_plasmon_and_onset": "along c", "lowest_plasmon_eV": 2.56, "interband_onset_eV": null, "width_of_clear_window_above_plasmon_eV": 0.0, "reflectance_percent": {"450 nm": 34, "550 nm": 55, "633 nm": 63, "650 nm": 64}, "permittivity_at_633_nm": {"ε1": -8.1, "ε2": 10}, "dip_in_reflectance": {"wavelength_nm": 470, "reflectance_percent": 32}, "interband_ε2": {"0.5 eV": 99, "0.75 eV": 59, "1 eV": 46, "1.25 eV": 28, "1.5 eV": 17, "2 eV": 9.5, "3 eV": 8.3, "5 eV": 5.1}, "plasmonic_quality_−ε1/ε2_at_633_nm": 0.79, "colour_CIELAB": {"L*": 78, "a*": 2, "b*": 23, "C*": 23}, "sunlight_absorbed_by_an_opaque_piece_percent": 39, "daylight_through_a_10_nm_film_percent": 47, "width_of_hyperbolic_range_eV": 0.0, "absorption_of_a_small_sphere_in_water_um2_per_um3": {"400 to 700 nm": 29, "700 to 1350 nm": 5.5}, "mean_interband_ε2_from_800_to_2500_nm": 45}, "ground_state": {"method": "r²SCAN", "program": "dft", "energy_above_hull_meV_per_atom": 69, "magnetic_order": "ferromagnetic", "kind_of_order_is_decided_in_this_method": false}, "notes_on_the_results": {"notes": ["The free electrons' plasma energy is 2.50 eV (2.2 across c and 2.9 along c). The plasmon is given for light polarised along c, where the crystal conducts best. With the transitions between bands, the lowest plasmon lies at 2.56 eV, where that polarisation's ε₁ rises through zero and ε₂, with the free electrons' part, is 4.7. With such a loss a zero counts only if its width is under a fifth of its energy, and this one's width is 0.47 eV. By axis, the lowest plasmons are: none under 8 eV (a zero at 0.15 eV is too damped) across c and 2.56 eV along c.", "Up to 8 eV, the mean ε₂ of the transitions between bands has local peaks of 8.8 at 3.2 eV, 4.7 at 6.5 eV and 4.7 at 7.4 eV. For light polarised along c, the ε₂ of the transitions between bands is already over 1 at 0.3 eV, the lowest energy that is looked at, so no onset is given. It is over 1 at the plasmon, so no clear window, in which it would stay under 1, opens there.", "At 633 nm, depending on the polarisation, it reflects 62% across c and 66% along c, a contrast of 4 points.", "Between 0.5 and 5 eV, a small sphere of it in water absorbs with its most prominent peak at 2.44 eV, where its cross-section for each volume is 45 μm² per μm³ and ε is −2.1 + 5.0i for the polarisation that absorbs most. By 5 eV that cross-section has risen further, to 101. The sphere's plasmon needs ε₁ near −3.5 and a small ε₂.", "From 3.44 eV to 4.02 eV, ε₁ is negative for one polarisation and positive for another, and that is the widest of several such stretches. But to count as hyperbolic it has to be larger in size than ε₂ in both, and no such range is 0.05 eV wide. Within that stretch it comes nearest at 3.84 eV, where ε is 0.83 + 7.7i across c and −1.6 + 9.5i along c.", "The remaining notes are on the crystal's structure and ground state.", "Started from a learned potential's guess instead, DFT relaxes the crystal into another form, with space group P4/mbm and 22.05 Å³ per atom, which is 17 meV per atom lower, and which the energy above the hull doesn't count."]}, "run_times": {"this_property": ["r²SCAN single point with independent-particle optics (10 atoms, 400 k-points, 200-point k-mesh for the optics, 169 bands, k·p interpolation between the k-points, spin-polarised): 45 s on 16 vCPUs (AMD EPYC)."]}}